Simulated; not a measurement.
{"formula": "Zr3Co2Sn3", "space_group": "Cmcm", "property": "Mössbauer parameters", "of": {"nucleus": "119Sn"}, "method": {"name": "r²SCAN", "program": "dft", "known_error": "In our tests its isomer shifts missed 27 measured ones by 0.12 mm/s on average, and its splittings were typically a quarter off, and too large for tin(II)."}, "notes": ["The parameters are for atoms at rest. Velocities are for the γ ray of 23.87 keV. The splitting has the sign of eQVzz, for the excited level's tabulated quadrupole moment Q of −132 mb (Stone, IAEA, INDC(NDS)-0833, 2021). A site's number counts its element's sites in the structure's order.", "The hyperfine field rests on the calculated magnetic order, leaves out its orbital and dipolar parts, and isn't given as a value. At Sb in Pd₂MnSb it was 15% too large (Phys. Rev. C 13, OSTI 7362589).", "The isomer shift is against CaSnO₃ or SnO₂, from the density at the nucleus by a straight line that is fitted to the measured shifts of 27 sites. How well it ranks similar crystals hasn't been tested.", "Spin–orbit coupling is left out, which can move the gradients at and beside Sn. In our tests it moved some heavy elements' by next to nothing, and Bi's in Bi₂Se₃ by over half.", "The gradients are those of the magnetic state, whose order, uneven filling of the orbitals or slight distortion can give a site a gradient or an asymmetry that the structure's symmetry forbids.", "Where the asymmetry is near 1, the signs and Vzz's axis say little.", "The remaining notes are on the crystal's structure and ground state.", "r²SCAN puts the magnetic metals Cr, Fe and Co too low in energy beside many of their compounds, so one that has been made can seem unstable, most of all where that element is among its competing phases.", "r²SCAN can give a metal moments that are too large, or that the real one lacks, and can choose the wrong order."], "structure": {"cell": {"a": 4.233, "b": 10.313, "c": 14.167}, "sites": [["Zr", "4c", 0, 0.1568, 0.25], ["Zr", "8f", 0, 0.4339, 0.1115], ["Co", "8f", 0, 0.3004, 0.6176], ["Sn", "4c", 0, 0.8684, 0.25], ["Sn", "8f", 0, 0.1368, 0.0353]], "relaxed_in": "r²SCAN", "starting_structure": "a guess, made by putting other elements into another crystal's structure, and relaxing or resizing it with learned potentials"}, "values": {"sites": {"Sn1": {"isomer_shift_mm_per_s": 1.61, "quadrupole_splitting_mm_per_s": 0.31, "Vzz_1e21_V_per_m2": -3.24, "asymmetry": 0.95, "Vzz_axis": "along b", "contact_hyperfine_field_T": null}, "Sn2": {"isomer_shift_mm_per_s": 1.63, "quadrupole_splitting_mm_per_s": -1.56, "Vzz_1e21_V_per_m2": 18.8, "asymmetry": 0.11, "Vzz_axis": "at 78° to its shortest bond (to Co)", "contact_hyperfine_field_T": null}}, "mean_isomer_shift_mm_per_s": 1.63}, "ground_state": {"method": "r²SCAN", "program": "dft", "energy_above_hull_meV_per_atom": 94, "magnetic_order": "antiferromagnetic"}, "notes_on_the_results": {"notes": ["At Sn1 the calculation gives a contact hyperfine field of zero.", "At Sn2 the calculation gives a contact hyperfine field of size 3.0 T.", "By Löwdin's projections, Sn1's valence shell holds 1.33 s and 3.27 p electrons, of which the p orbital along the axis of Vzz holds 1.12 electrons, and the two across it 1.07 each on average; Sn2's valence shell holds 1.36 s and 3.09 p electrons, of which the p orbital along the axis of Vzz holds 0.90 electrons, and the two across it 1.09 each on average. These counts move charge from anions to cations, so they compare only between sites with like neighbours, and to about 0.03 electron. In our tests an imbalance of under 0.2 electron followed the gradient poorly. In a few test crystals an s electron was worth about +3.6 mm/s of shift, and a p electron −0.4."]}, "run_times": {"this_property": ["r²SCAN single point with electric field gradients, 2 runs (32 atoms, spin-polarised): 87 s (84 k-points) and 4.0 min (168 k-points) on 16 vCPUs (Intel Xeon).", "r²SCAN single point (32 atoms, 144 k-points, spin-polarised): 2.9 min on 16 vCPUs (Intel Xeon).", "Together these used 2.2 vCPU-hours."]}}